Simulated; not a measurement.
{"formula": "Cs2AgCeI6", "space_group": "Fm-3m", "property": "band gap", "method": {"name": "HSE06, without phonons or spin–orbit coupling", "program": "dft", "known_error": "We have no test on such magnets, and in our tests on 44 magnetic insulators of 3d metals HSE06 missed the measured gap by 0.7 eV on average."}, "notes": ["The least direct gap is taken within one spin.", "Spin–orbit coupling, which is left out, may narrow this gap.", "In our tests on 207 iodides, it took 0.2 eV off the gap in the median, and up to 0.5.", "The remaining notes are on the crystal's structure and ground state.", "r²SCAN+U can choose the wrong magnetic order, or give one to a crystal that really has none."], "caution": "The crystal's structure or ground state is in some doubt; see the notes after the results.", "structure": {"cell": {"a": 12.291}, "sites": [["Cs", "8c", 0.25, 0.25, 0.25], ["Ag", "4a", 0, 0, 0], ["Ce", "4b", 0.5, 0.5, 0.5], ["I", "24e", 0.2459, 0, 0]], "relaxed_in": "r²SCAN+U (U = 1 eV on Ce)", "starting_structure": "a calculated one from the Materials Project"}, "values": {"band_gap_eV": 3.8, "gap_type": "between opposite spins", "valence_top_at": "L", "conduction_bottom_at": "X", "least_direct_gap_eV": 3.95, "least_direct_gap_at": "L", "band_gap_with_spin_orbit_eV": null, "sizes_of_the_largest_moments_within_atomic_spheres_μB": {"Ce": 1.01}}, "ground_state": {"method": "r²SCAN+U", "program": "dft", "energy_above_hull_meV_per_atom": 18, "band_gap_eV": 2.03, "band_gap_with_spin_orbit_eV": 1.99, "magnetic_order": "ferromagnetic", "kind_of_order_is_decided_in_this_method": false}, "notes_on_the_results": {"notes": ["The valence top is in the minority spin, and the conduction bottom in the other.", "HSE06 with spin–orbit coupling isn't set up here for magnets. The change that the coupling makes in r²SCAN+U would leave a gap of 3.76 eV, but what it does to this partly filled shell there needn't hold in HSE06.", "The remaining notes are on the crystal's structure and ground state.", "The magnetic order is undecided, since the lowest states are too close to rank with confidence. The spins lie 8.7 Å or more apart and hardly couple, so they would be paramagnetic at all but the lowest temperatures."]}, "run_times": {"this_property": ["HSE06 single point with band energies (10 atoms, 16 k-points, bands at 2 k-points, spin-polarised): 98 s on 16 vCPUs (Intel Xeon)."]}}